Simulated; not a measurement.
{"formula": "Sr2MnPt4Sb3", "space_group": "P-4m2", "property": "relaxed structure and formation energy", "method": {"name": "r²SCAN", "program": "our DFT code", "known_error": "On magnetic metals in our tests, it missed measured formation enthalpies by 0.08 eV per atom and volumes by 2% on average. Its competing phases and elements may have used any of our builds. Put on one zero, their energies agreed within 0.13 meV per atom in nine of ten, but about one magnetic run in fifty ended in another state."}, "notes": ["A learned potential took the relaxation's first steps, and DFT finished it. No distortion of lower symmetry was looked for, except any that an order of spins or orbitals brings, so the crystal may be unstable against one.", "The values with spin–orbit coupling rest on a further run, with no atom moved and the spins started along c. All the others leave it out. In our tests on six compounds, our DFT code and VASP differed by 0.01 eV per atom on average in the coupling's effect on the formation energy.", "The hull is built from a list of measured and predicted phases of these elements, in the same method. Most of those were relaxed by a learned potential and then loosely by DFT, which in a few left the potential's cell as it was.", "In our tests the cohesive energies of 22 transition metals missed by 0.4 eV per atom on average, and a compound carries its elements' errors in proportion.", "The states at the Fermi level are averaged over about 0.1 eV.", "A label such as Pt1 counts that element's sites, in the structure's order.", "Our list of phases has no other structure of this formula, so none was compared.", "r²SCAN can give a metal moments that are too large, or that the real one lacks, and can choose the wrong order."], "structure": {"cell": {"a": 4.604, "c": 10.613}, "sites": [["Sr", "2g", 0, 0.5, 0.2549], ["Mn", "1a", 0, 0, 0], ["Pt", "1c", 0.5, 0.5, 0.5], ["Pt", "1d", 0, 0, 0.5], ["Pt", "2g", 0, 0.5, 0.8778], ["Sb", "1b", 0.5, 0.5, 0], ["Sb", "2g", 0, 0.5, 0.6299]], "relaxed_in": "r²SCAN", "before_relaxation": {"source": "a calculated one from the Alexandria database", "space_group": "P-4m2", "cell": {"a": 4.624, "c": 10.705}, "sites": [["Sr", "2g", 0, 0.5, 0.2534], ["Mn", "1a", 0, 0, 0], ["Pt", "1c", 0.5, 0.5, 0.5], ["Pt", "1d", 0, 0, 0.5], ["Pt", "2g", 0, 0.5, 0.8756], ["Sb", "1b", 0.5, 0.5, 0], ["Sb", "2g", 0, 0.5, 0.6298]]}}, "values": {"formation_energy_eV_per_atom": -0.86, "energy_above_hull_meV_per_atom": 44, "cohesive_energy_eV_per_atom": 4.58, "band_gap_eV": 0.0, "states_at_fermi_level_per_eV_per_atom": 0.42, "unenhanced_sommerfeld_coefficient_mJ_per_K2_per_mol_of_atoms": 0.99, "density_g_per_cm3": 10.16, "volume_Å3_per_atom": 22.49, "magnetic_order": "antiferromagnetic", "kind_of_order_is_decided_in_this_method": true, "net_moment_μB_per_formula_unit": 0.0, "formation_energy_with_spin_orbit_eV_per_atom": -0.829, "band_gap_with_spin_orbit_eV": 0.0, "states_at_fermi_level_with_spin_orbit_per_eV_per_atom": 0.43, "dimensions_of_bonding": 3, "is_polar": false, "nearest_neighbours_Å": {"Pt–Sb": 2.63, "Mn–Pt": 2.64, "Sr–Pt": 3.47}, "neighbours": {"Sr": "8 Pt (4 at 3.47 and 4 at 3.55 Å), 6 Sb (4 at 3.48 and 2 at 3.55 Å) and 2 Mn at 3.55 Å [1 more Sb at 3.98 Å]", "Mn": "4 Pt at 2.64 Å, 4 Sb at 3.26 Å and 4 Sr at 3.55 Å", "Pt1 and Pt2": "4 Sb at 2.68 Å, 4 Pt at 3.26 Å and 4 Sr at 3.47 Å", "Pt3": "3 Sb (1 at 2.63 and 2 at 2.64 Å), 2 Mn at 2.64 Å and 4 Sr at 3.55 Å", "Sb1": "4 Pt at 2.64 Å, 4 Mn at 3.26 Å and 4 Sr at 3.55 Å", "Sb2": "5 Pt (1 at 2.63 and 4 at 2.68 Å) and 4 Sr at 3.48 Å [1 more Sr at 3.98 Å]"}, "lowest_mixture_of_other_formulas": [{"formula": "SrPtSb", "space_group": "I4_1md", "share_of_atoms": 0.54, "formation_energy_eV_per_atom": -1.09, "structure_is_from": "Alexandria"}, {"formula": "SrPt4Sb6", "space_group": "C2/c", "share_of_atoms": 0.22, "formation_energy_eV_per_atom": -0.691, "structure_is_by_analogy": true}, {"formula": "Mn3Pt5", "space_group": "Cmmm", "share_of_atoms": 0.16, "formation_energy_eV_per_atom": -0.642, "structure_is_by_analogy": true}, {"formula": "MnPt", "space_group": "P4/mmm", "share_of_atoms": 0.08, "formation_energy_eV_per_atom": -0.76, "structure_is_from": "the Materials Project"}], "energy_above_that_mixture_meV_per_atom": 44}, "notes_on_the_results": {"notes": ["The formation energy is relative to fcc Sr (ferromagnetic in r²SCAN, unlike the real metal; the moments lower that metal by about 8 meV per Sr atom), antiferromagnetic δ-Mn (lower in r²SCAN than its usual form), fcc Pt and rhombohedral Sb."]}, "run_times": {"relaxation_and_ground_state": ["The learned potential PET-OMat, first guess at the structure, which DFT may not use (10 atoms): 9 s on 4 vCPUs (Intel Xeon).", "Our DFT code, r²SCAN single point, 5 runs (spin-polarised): from 13 s (10 atoms, 75 k-points) to 46 s (20 atoms, 72 k-points, light settings) on 4 vCPUs (AMD EPYC), summing to 2.5 min.", "Our DFT code, r²SCAN single point, 4 runs (spin-polarised): from 18 s (20 atoms, 72 k-points, light settings) to 41 s (20 atoms, 192 k-points) on 16 vCPUs (AMD EPYC), summing to 96 s.", "Our DFT code, r²SCAN relaxation, 3 runs (spin-polarised): from 15 s (10 atoms, 192 k-points, 4 steps) to 46 s (20 atoms, 192 k-points, 4 steps) on 16 vCPUs (AMD EPYC), summing to 1.7 min.", "Our DFT code, r²SCAN single point with band energies (20 atoms, 192 k-points, bands at 78 k-points, spin-polarised): 2.4 min on 16 vCPUs (Intel Xeon).", "Our DFT code, r²SCAN single point with density of states (20 atoms, 75 k-points, 600-point k-mesh for the density of states, spin-polarised): 71 s on 16 vCPUs (AMD EPYC).", "Our DFT code, r²SCAN+SOC single point with density of states (20 atoms, 75 k-points, 600-point k-mesh for the density of states): 96 s on 16 vCPUs (AMD EPYC).", "Together these used 2.4 vCPU-hours."]}}